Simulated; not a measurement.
{"formula": "YAuSn", "space_group": "P6_3mc", "property": "phonon-limited electrical resistivity", "method": {"name": "Harmonic phonons and their coupling to the electrons by linear response in PBEsol, with spin–orbit coupling, and then the Boltzmann equation, whose result our own script scales to the converged plasma energy", "program": "dft", "known_error": "In our tests on 16 heavy metals it gave 0.6 to 1.3 times the measured resistivities, and typically 0.85 times."}, "notes": ["The mesh of phonons stands for a supercell 14 Å wide. The electrons' smearing of 0.4 eV, with which the phonons were calculated, can hide a weak charge-density wave. For the sums over the Fermi surface, the phonons and their coupling were interpolated onto a much denser mesh.", "The resistivity that is given without an axis is the inverse of the conductivity's mean over directions, the mean free path is a mean too, and the plasma energy a root mean square.", "In our tests on 19 superconductors, which were without spin–orbit coupling, λ in PBEsol missed the value inferred from experiment by a factor of 1.4 on average.", "It's in PBEsol since we don't run r²SCAN's linear response with spin–orbit coupling.", "The remaining notes are on the crystal's structure and ground state.", "A real form can lie above another if it is made at high pressure or temperature. DFT can also misrank two forms, as r²SCAN puts rutile above anatase, and hcp Co above bcc."], "caution": "Some of these results are doubtful; see the notes after them.", "structure": {"cell": {"a": 4.669, "c": 7.481}, "sites": [["Y", "2a", 0, 0, 0], ["Au", "2b", "1/3", "2/3", 0.1712], ["Sn", "2b", "1/3", "2/3", 0.775]], "relaxed_in": "r²SCAN", "starting_structure": "a measured one from the Crystallography Open Database"}, "values": {"resistivity_300K_microohm_cm": 47, "resistivity_by_axis_300K_microohm_cm": {"a": 37, "c": 100}, "resistivity_rise_300K_percent_per_K": 0.35, "resistivity_77K_microohm_cm": 9.4, "resistivity_of_8nm_wire_along_best_of_three_axes_300K_microohm_cm": 120, "current_weighted_mean_free_path_300K_nm": 29, "drude_lifetime_300K_fs": 36, "electronic_thermal_conductivity_by_wiedemann_franz_300K_W_per_m_K": 16, "plasma_energy_eV": 1.7, "plasma_energy_by_axis_eV": {"a": 1.9, "c": 1.2}, "root_mean_square_fermi_speed_1e6_m_per_s": 0.4, "states_of_both_spins_at_fermi_level_per_eV_per_atom": 0.16, "electron_phonon_coupling_lambda": 0.11, "transport_electron_phonon_coupling": 0.13, "phonon_energy_below_which_half_of_the_transport_coupling_lies_meV": 9.8, "phonon_energy_below_which_half_of_the_resistivity_at_77K_lies_meV": 8.4}, "ground_state": {"method": "r²SCAN", "program": "dft", "energy_above_hull_meV_per_atom": 51, "magnetic_order": "none"}, "notes_on_the_results": {"notes": ["The values aren't for the structure given, but for the one to which it relaxes again in PBEsol without spin–orbit coupling, where its volume is 3.2% smaller.", "In μΩ cm, the resistivity is 1207 times the transport coupling, λ_tr, over the square of the plasma energy in eV, times 0.98 for how fully 300 K excites the phonons, and times 0.89 for the rest: the current favours the states that scatter least, and the bands change within kT of the Fermi level. The rise with temperature and the value at 77 K are by Ziman's formula, which at 77 K lay 10 to 80% above the full Boltzmann equation in our tests.", "The wire is a square one along a, the best of three directions at right angles, whose walls scatter every electron diffusely. Wires in other directions may differ: in our two tests on cubic metals, they gave up to 7% more in NiAl, and about twice as much in ReO₃.", "The mean free path isn't scaled to the converged plasma energy, and its convergence with the mesh for the Fermi surface wasn't checked. With an eighth of the points on the mesh for the Fermi surface, the resistivity comes out 3% lower, and changes by up to 3% along single directions, and the wire's differs by 1%. The full mesh's density of states is within 3% of the converged one. The phonons' own mesh wasn't refined. At q = (0.5, 0, 0) and q = (0.5, 0, 0.5) in the reciprocal axes of the cell that is given, where a distortion would double the primitive cell, the phonons are merely interpolated, so an instability there could be missed.", "The remaining notes are on the crystal's structure and ground state.", "The crystal lies 51 meV per atom above another structure of this formula, one built by analogy with a form of HoAuSn, in space group F-43m."]}, "run_times": {"this_property": ["PBEsol single point, 2 runs (6 atoms): 6 s (75 k-points) and 8 s (847 k-points) on 4 vCPUs (AMD EPYC).", "PBEsol relaxation (6 atoms, 320 k-points, 6 steps): 14 s on 4 vCPUs (AMD EPYC).", "PBEsol+SOC DFPT electron–phonon coupling with its ground state, Boltzmann resistivity and Eliashberg equations (6 atoms, 144 k-points, 18-point q-mesh, 3,888-point fine k- and q-mesh): 17 min on 60 vCPUs (Intel Xeon).", "Together these used 18 vCPU-hours."]}}